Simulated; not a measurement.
{"formula": "SiC", "crystal": "4H-SiC", "space_group": "P6_3mc", "property": "how much a point defect lowers the lattice thermal conductivity", "of": {"defect": "N on C's site", "site": "2b (0.3333, 0.6667, 0.4381)", "charge": 1, "unpaired_electrons": 0, "guest's_distance_from_that_site_in_r²SCAN_Å": 0.0, "masses_amu": {"N": 14.0, "C": 12.0}, "1e20_per_cm3_as_percent_of_the_atoms": 0.1}, "series": ["Defects on C's site in 4H-SiC, at a charge of +1, as scatterers of heat", "N on C's site in 4H-SiC, at each charge, as a scatterer of heat", "N on C's site in different crystals, at a charge of +1, as a scatterer of heat"], "method": {"programs": "VASP 6.6.1 for the forces, phono3py 4.13 for three-phonon scattering and the Boltzmann equation, FourPhonon 1.3 for four-phonon scattering, and our own scripts for the sum over the three lowest branches, isotope scattering (by Tamura's formula), relaxations, force constants and T-matrix", "steps": ["The defect's spin and starting structure were taken from a separate search of ours in VASP, among several structures. By that search's energies in r²SCAN, set against HSE06's band edges, this is its stable charge for Fermi levels from 0 to 3.09 eV above the valence-band top, in a gap of 3.14 eV.", "It was relaxed in r²SCAN in supercells of 72 and 256 sites, and from r²SCAN's structure in HSE06 and in PBEsol in 72, each at that method's own lattice constants, in a uniform background charge. Since one k-point can distort a defect in the small supercell, r²SCAN relaxed it there with 3 symmetric ones, and the force that one alone then leaves was taken out of the other two methods' relaxations. Its distances and stretching constants are given for the large supercell in r²SCAN, and for the small one in the other two.", "In each of those, force constants were calculated for the guest and its first neighbours, and for any far-moved or spin-bearing atoms and their neighbours, by moves of ±0.02 Å, with symmetry used for equivalent atoms. In r²SCAN's small supercell that was done for the nearest 17 atoms, out to about the second neighbours, and every method takes the outer ones' part from there. HSE06 and PBEsol take the change from the small supercell to the large one from r²SCAN. Further out, to about 8 Å, the change in the force constants comes from the defect's strain and the pure crystal's third-order constants.", "Each phonon's rate of scattering is the T-matrix's, which holds to all orders for one defect in an endless crystal (after Mingo and others, 2010). It's averaged over the defect's orientations, multiplied by the concentration, and added to the phonon's other rates. A rate that is given for a frequency is a weighted mean over the phonons within about 12% of it, each scaled to it as the fourth power (or within about 20% and as the square, for the pure crystal's). So near a sharp resonance it can be far from the rate at that very frequency. Mass and bonds interfere, so their separate parts don't add up to the whole. A resonance here is a frequency at which one scattering channel's phase shift rises through an odd multiple of π/2, where that channel scatters as strongly as it can. It may be sharp or very broad, and is counted only if the shift goes on by at least 0.1π before it falls back. The shifts are found with the crystal's spectrum smoothed over about 0.2% of its highest frequency, so a resonance that needs a sharper feature of that spectrum, such as a flat band's edge, isn't counted. In 200 tests on coarser grids of frequencies and wavevectors, 96% gave the same result within 3%. In the others the lowest resonance moved by up to 60%, or was found on only one grid.", "The pure crystal was relaxed in each method, at 0 K and with no thermal expansion. HSE06's was relaxed in r²SCAN with the hybrid's change in the forces and stress added, as found in a supercell of 72 atoms.", "Its harmonic force constants come from moving each atom by ±0.02 Å, in r²SCAN in a supercell of 256 atoms. HSE06's and PBEsol's are those, plus the method's own difference from r²SCAN in 72 atoms. Each supercell has one k-point, away from Γ, and a cutoff of 420 eV. The dipoles' long-range part has VASP's Born charges in PBEsol, and the electronic permittivity in r²SCAN from our DFT code. It's multiplied by 1.02 in HSE06 and 0.92 in PBEsol, as fitted to their distant force constants.", "Its third- and fourth-order constants were fitted to the forces in small, randomly shaken supercells, in r²SCAN and in PBEsol. HSE06 has no fit of its own. It takes r²SCAN's, with the third order multiplied by 1.03, the ratio of the two methods' cubic forces in one shaken supercell.", "The conductivity is the lattice's alone, with three-phonon, four-phonon and natural isotope scattering, and is a mean over directions unless one is named. Relaxation times were summed over a mesh of 3,703 wavevectors, except in the three lowest branches, which our own script summed over 6,000 distinct ones that crowd towards Γ. There the three- and four-phonon rates are interpolated, with the three-phonon ones near Γ calculated on meshes two and four times as fine. For longer waves than were calculated, both are taken to fall as the square of the frequency. What the full solution of the Boltzmann equation adds to the relaxation times' result was taken from a mesh of 1,125 wavevectors, and the tunnelling between branches was added."], "known_error": "This method missed our pass mark against measurements at 300 K. For 11 impurities that give few free carriers, r²SCAN's added thermal resistivity is typically off by a factor of 1.6, either way, where the mark was 1.5. The worst three are off by 2.5 to 3, and the conductivity itself typically by 22%. Of 21 pairs of their samples that differ clearly, 15 are in the right order. A twelfth impurity gave no result. It's much worse for dopants that give free carriers. For five in Si, 3C-SiC and GaN, the measured added resistivity is typically four times r²SCAN's, and can be far more, probably because the carriers' own scattering is left out. So these values aren't those of a crystal with that many free carriers. The change in the force constants is cut off beyond the nearest atoms, in every method alike. Against r²SCAN's own forces for a frozen sound wave, on ten dopants, that put the bonds' part of the scattering off by about 10% in the middle of the acoustic band, and by a typical factor of 1.5 (2.7 at worst) at the lowest frequencies tested, either way. Against published calculations of 12 defects, r²SCAN's added resistivity is within 40% for nine. For three shallow dopants it's about two to four times smaller than theirs, which we haven't explained."}, "results": {"r²SCAN": {"mean_conductivity_at_300_K_without_free_carriers_W_per_m_K": {"pure": 412, "1e17 per cm³": 412, "1e18 per cm³": 412, "1e19 per cm³": 410, "1e20 per cm³": 396, "1e21 per cm³": 321}, "defects_per_cm3_that_lower_it_by": {"a tenth": 3.1e+20, "half": "over 1e21"}, "with_1e20_defects_per_cm3": {"fall_at_300_K_percent": 3.8, "added_thermal_resistivity_at_300_K_m_K_per_kW": 0.097, "conductivity_at_300_K_with_part_of_the_scattering_W_per_m_K": {"the change of mass alone": 411, "the change of the bonds alone": 397}, "other_conductivities_W_per_m_K": {"across c, at 300 K": {"pure": 438, "with_defects": 420}, "along c, at 300 K": {"pure": 360, "with_defects": 348}, "at 200 K": {"pure": 898, "with_defects": 849}, "at 400 K": {"pure": 260, "with_defects": 252}, "at 600 K": {"pure": 150, "with_defects": 147}, "with boundaries that limit free paths to 20 nm, at 300 K": {"pure": 32.1, "with_defects": 31.3}, "with boundaries that limit free paths to 100 nm, at 300 K": {"pure": 93.8, "with_defects": 89.8}, "with boundaries that limit free paths to 1000 nm, at 300 K": {"pure": 233, "with_defects": 221}}, "below_which_half_of_the_heat_is_carried_by_relaxation_times_at_300_K": {"frequency_THz": {"pure": 5.1}, "free_path_nm": {"pure": 700}}, "mean_scattering_rates_of_phonons_at_300_K_per_ns": {"2 THz": {"by_the_defects": 0.0028, "by_their_mass_alone": 0.00035, "by_their_bonds_alone": 0.0026, "in_the_pure_crystal": 1.9}, "3 THz": {"by_the_defects": 0.015, "by_their_mass_alone": 0.0018, "by_their_bonds_alone": 0.015, "in_the_pure_crystal": 6.6}, "4 THz": {"by_the_defects": 0.052, "by_their_mass_alone": 0.0058, "by_their_bonds_alone": 0.054, "in_the_pure_crystal": 6.6}, "6 THz": {"by_the_defects": 0.33, "by_their_mass_alone": 0.031, "by_their_bonds_alone": 0.35, "in_the_pure_crystal": 22}, "8 THz": {"by_the_defects": 1.7, "by_their_mass_alone": 0.16, "by_their_bonds_alone": 1.8, "in_the_pure_crystal": 30}, "12 THz": {"by_the_defects": 11, "by_their_mass_alone": 0.2, "by_their_bonds_alone": 11, "in_the_pure_crystal": 100}}}, "lowest_resonance": "none up to 13 THz, below which over 90% of the pure crystal's heat is carried", "the_guest's_neighbours": [{"to": "4 Si", "distance_Å": 1.91, "stretching_constant_eV_per_Å2": 3.8}], "C's_neighbours_in_the_pure_crystal": [{"to": "3 Si", "distance_Å": 1.88, "stretching_constant_eV_per_Å2": 10.3}, {"to": "1 Si", "distance_Å": 1.89, "stretching_constant_eV_per_Å2": 9.6}], "principal_stiffnesses_against_moving_that_atom_alone_eV_per_Å2": {"N": [18.3, 18.4, 18.4], "C in the pure crystal": [25.0, 25.5, 25.5]}}, "HSE06": {"mean_conductivity_at_300_K_without_free_carriers_W_per_m_K": {"pure": 454, "1e17 per cm³": 454, "1e18 per cm³": 454, "1e19 per cm³": 452, "1e20 per cm³": 438, "1e21 per cm³": 358}, "defects_per_cm3_that_lower_it_by": {"a tenth": 3.4e+20, "half": "over 1e21"}, "with_1e20_defects_per_cm3": {"fall_at_300_K_percent": 3.6, "added_thermal_resistivity_at_300_K_m_K_per_kW": 0.081, "conductivity_at_300_K_with_part_of_the_scattering_W_per_m_K": {"the change of mass alone": 452, "the change of the bonds alone": 438}, "other_conductivities_W_per_m_K": {"across c, at 300 K": {"pure": 482, "with_defects": 464}, "along c, at 300 K": {"pure": 396, "with_defects": 384}, "at 200 K": {"pure": 973, "with_defects": 923}, "at 400 K": {"pure": 287, "with_defects": 279}, "at 600 K": {"pure": 165, "with_defects": 163}, "with boundaries that limit free paths to 20 nm, at 300 K": {"pure": 33.0, "with_defects": 32.4}, "with boundaries that limit free paths to 100 nm, at 300 K": {"pure": 98.2, "with_defects": 94.5}, "with boundaries that limit free paths to 1000 nm, at 300 K": {"pure": 251, "with_defects": 239}}, "below_which_half_of_the_heat_is_carried_by_relaxation_times_at_300_K": {"frequency_THz": {"pure": 5.1}, "free_path_nm": {"pure": 820}}, "mean_scattering_rates_of_phonons_at_300_K_per_ns": {"2 THz": {"by_the_defects": 0.0024, "by_their_mass_alone": 0.00035, "by_their_bonds_alone": 0.0022, "in_the_pure_crystal": 1.8}, "3 THz": {"by_the_defects": 0.013, "by_their_mass_alone": 0.0018, "by_their_bonds_alone": 0.013, "in_the_pure_crystal": 6.0}, "4 THz": {"by_the_defects": 0.045, "by_their_mass_alone": 0.0058, "by_their_bonds_alone": 0.047, "in_the_pure_crystal": 5.9}, "6 THz": {"by_the_defects": 0.29, "by_their_mass_alone": 0.032, "by_their_bonds_alone": 0.31, "in_the_pure_crystal": 20}, "8 THz": {"by_the_defects": 1.5, "by_their_mass_alone": 0.17, "by_their_bonds_alone": 1.6, "in_the_pure_crystal": 30}, "12 THz": {"by_the_defects": 9.3, "by_their_mass_alone": 0.21, "by_their_bonds_alone": 9.2, "in_the_pure_crystal": 91}}}, "lowest_resonance": "none up to 13 THz, below which over 90% of the pure crystal's heat is carried", "the_guest's_neighbours": [{"to": "4 Si", "distance_Å": 1.9, "stretching_constant_eV_per_Å2": 4.3}], "C's_neighbours_in_the_pure_crystal": [{"to": "3 Si", "distance_Å": 1.88, "stretching_constant_eV_per_Å2": 10.8}, {"to": "1 Si", "distance_Å": 1.89, "stretching_constant_eV_per_Å2": 10.1}], "principal_stiffnesses_against_moving_that_atom_alone_eV_per_Å2": {"N": [19.3, 19.3, 19.3], "C in the pure crystal": [25.8, 26.3, 26.3]}}, "PBEsol": {"mean_conductivity_at_300_K_without_free_carriers_W_per_m_K": {"pure": 415, "1e17 per cm³": 415, "1e18 per cm³": 414, "1e19 per cm³": 413, "1e20 per cm³": 401, "1e21 per cm³": 330}, "defects_per_cm3_that_lower_it_by": {"a tenth": 3.6e+20, "half": "over 1e21"}, "with_1e20_defects_per_cm3": {"fall_at_300_K_percent": 3.3, "added_thermal_resistivity_at_300_K_m_K_per_kW": 0.083, "conductivity_at_300_K_with_part_of_the_scattering_W_per_m_K": {"the change of mass alone": 414, "the change of the bonds alone": 401}, "other_conductivities_W_per_m_K": {"across c, at 300 K": {"pure": 440, "with_defects": 425}, "along c, at 300 K": {"pure": 363, "with_defects": 353}, "at 200 K": {"pure": 888, "with_defects": 844}, "at 400 K": {"pure": 262, "with_defects": 256}, "at 600 K": {"pure": 151, "with_defects": 149}, "with boundaries that limit free paths to 20 nm, at 300 K": {"pure": 31.6, "with_defects": 31.0}, "with boundaries that limit free paths to 100 nm, at 300 K": {"pure": 92.0, "with_defects": 88.7}, "with boundaries that limit free paths to 1000 nm, at 300 K": {"pure": 230, "with_defects": 221}}, "below_which_half_of_the_heat_is_carried_by_relaxation_times_at_300_K": {"frequency_THz": {"pure": 4.9}, "free_path_nm": {"pure": 850}}, "mean_scattering_rates_of_phonons_at_300_K_per_ns": {"2 THz": {"by_the_defects": 0.003, "by_their_mass_alone": 0.00041, "by_their_bonds_alone": 0.0029, "in_the_pure_crystal": 2.2}, "3 THz": {"by_the_defects": 0.016, "by_their_mass_alone": 0.0021, "by_their_bonds_alone": 0.016, "in_the_pure_crystal": 6.0}, "4 THz": {"by_the_defects": 0.056, "by_their_mass_alone": 0.0068, "by_their_bonds_alone": 0.06, "in_the_pure_crystal": 5.8}, "6 THz": {"by_the_defects": 0.35, "by_their_mass_alone": 0.039, "by_their_bonds_alone": 0.38, "in_the_pure_crystal": 23}, "8 THz": {"by_the_defects": 1.9, "by_their_mass_alone": 0.22, "by_their_bonds_alone": 2.1, "in_the_pure_crystal": 35}, "12 THz": {"by_the_defects": 7.6, "by_their_mass_alone": 0.19, "by_their_bonds_alone": 7.5, "in_the_pure_crystal": 100}}}, "lowest_resonance": "none up to 12 THz, below which over 90% of the pure crystal's heat is carried", "the_guest's_neighbours": [{"to": "4 Si", "distance_Å": 1.91, "stretching_constant_eV_per_Å2": 4.2}], "C's_neighbours_in_the_pure_crystal": [{"to": "3 Si", "distance_Å": 1.88, "stretching_constant_eV_per_Å2": 10.4}, {"to": "1 Si", "distance_Å": 1.9, "stretching_constant_eV_per_Å2": 9.7}], "principal_stiffnesses_against_moving_that_atom_alone_eV_per_Å2": {"N": [17.6, 17.6, 17.6], "C in the pure crystal": [23.9, 24.5, 24.5]}}}, "agreement": "At 300 K, 1e20 of these defects per cm³ lower the mean conductivity by 3.8% in r²SCAN, 3.6% in HSE06 and 3.3% in PBEsol. So the methods agree closely on the added resistivity, whose largest value is 1.19 times the smallest. Beside that of the C that it replaces, the guest's mean stiffness is 28% lower in r²SCAN, 26% lower in HSE06 and 28% lower in PBEsol. In every method the change of the bonds alone scatters more than that of mass. None of them has a resonance in the range that was searched.", "structure": {"host": {"cell_in_Å": {"r²SCAN": {"a": 3.076, "c": 10.071}, "HSE06": {"a": 3.069, "c": 10.048}, "PBEsol": {"a": 3.079, "c": 10.08}}, "sites_in_r²SCAN": [["Si", "2a", 0.0, 0.0, 0.0], ["Si", "2b", 0.3333, 0.6667, 0.25], ["C", "2a", 0.0, 0.0, 0.1874], ["C", "2b", 0.3333, 0.6667, 0.4381]], "starting_structure": "a calculated one from the Alexandria database"}, "the_guest's_place_in_r²SCAN_as_fractions_of_the_cell": [0.334, 0.667, 0.438], "nearby_atoms_in_r²SCAN_in_Å_from_the_guest_with_x_along_a_and_y_in_the_plane_of_a_and_b": [["N", 0.0, 0.0, 0.0], ["Si", 0.0, -1.8, 0.63], ["Si", -1.56, 0.9, 0.63], ["Si", 1.56, 0.9, 0.63], ["Si", 0.0, 0.0, -1.92], ["C", 0.0, -1.76, 2.5], ["C", -1.53, 0.88, -2.5], ["C", -1.53, 0.88, 2.5], ["C", -1.53, 2.65, 0.0], ["C", 1.53, -2.65, 0.0], ["C", 3.06, -0.01, 0.0], ["C", 1.53, 0.88, -2.5], ["C", 1.52, 0.88, 2.5], ["C", 1.53, 2.65, 0.0], ["C", -3.06, 0.0, 0.0], ["C", -1.53, -2.65, 0.0], ["C", 0.0, -1.77, -2.5]]}, "notes": {"on all the methods": ["These values are for this defect alone, spread at random, with no clusters or precipitates. The higher concentrations may be far more than the crystal can dissolve.", "A charged defect comes with free carriers or with other defects that balance its charge, and their own scattering is left out, as is any heat that carriers conduct. For a shallow dopant, the free carriers can scatter more than the dopant does.", "The charge's pull on the ions is included only within the supercell. In 16 tests in r²SCAN, carrying it on to 11 Å by Coulomb's law typically raised the added resistivity by about 10% (from −4 to +21%), so it's probably a little low here, unless other charges screen that pull. The rates at the lowest frequencies typically rose by half, and at most nearly threefold, while some others fell. In 56 more tests it moved the lowest resonance by over 10% in about a tenth, and at most by a factor of two.", "Spin–orbit coupling is left out.", "In r²SCAN, the added resistivity at 1e20 per cm³ changes by 1.5% without the finest mesh of wavevectors, by relaxation times, and by 11% if the second neighbours' own force constants come from the strain alone.", "The pure crystal's own force constants and scattering rates were calculated once beforehand, in 392 core-hours, which the runs below leave out.", "VASP prints its BRMIX warning once in a charged cell's first, rough run, since that starts from neutral atoms' density. That one is harmless."]}, "run_times": ["r²SCAN relaxation in VASP, 2 runs (72 to 256 atoms): 286 to 1,594 s each on 32 vCPUs (AMD EPYC).", "r²SCAN relaxation in VASP (72 atoms): 71 s on 16 vCPUs (AMD EPYC).", "r²SCAN force constants in VASP (72 atoms): 1,384 s on 16 vCPUs (AMD EPYC).", "the change in the force constants, and the supercell's stability, 4 runs: 1 to 3 s each on 4 vCPUs (AMD EPYC, Intel Xeon).", "r²SCAN force constants in VASP, 3 runs (256 atoms): 1,960 to 2,517 s each on 32 vCPUs (AMD EPYC).", "the T-matrix, and the Boltzmann equation in phono3py, 3 runs: 240 to 303 s each on 16 vCPUs (AMD EPYC, Intel Xeon).", "the scattering's phase shifts, for any resonances, 3 runs: 74 to 80 s each on 16 vCPUs (Intel Xeon).", "HSE06 relaxation in VASP (72 atoms): 240 s on 16 vCPUs (AMD EPYC).", "HSE06 force constants in VASP (72 atoms): 1,321 s on 16 vCPUs (AMD EPYC).", "PBEsol relaxation in VASP (72 atoms): 54 s on 16 vCPUs (AMD EPYC).", "PBEsol force constants in VASP (72 atoms): 336 s on 16 vCPUs (AMD EPYC)."]}